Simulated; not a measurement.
{"formula": "Cs2RbSiF7", "space_group": "Cmmm", "property": "electric field gradients and quadrupole couplings", "method": {"name": "r²SCAN", "program": "dft", "known_error": "In our tests on 74 crystals, 83 quadrupole couplings of various elements lay typically 10% from the measured ones, and within 25% four times in five, though small ones can be far off."}, "notes": ["The gradients are for atoms at rest. Vzz is the tensor's principal value of largest size. A coupling is the size of eQVzz/h, for the isotope's tabulated quadrupole moment Q (Stone, IAEA, INDC(NDS)-0833, 2021). A site's number counts its element's sites in the structure's order.", "The remaining notes are on the crystal's structure and ground state.", "The gap of a halide in r²SCAN is typically 25 to 35% too narrow, by our tests."], "caution": "Some of these results are doubtful; see the notes after them.", "structure": {"cell": {"a": 11.428, "b": 11.654, "c": 6.024}, "sites": [["Cs", "4e", 0.25, 0.25, 0], ["Cs", "4j", 0, 0.1936, 0.5], ["Rb", "4h", 0.3062, 0, 0.5], ["Si", "2a", 0, 0, 0], ["Si", "2b", 0.5, 0, 0], ["F", "4f", 0.25, 0.25, 0.5], ["F", "4g", 0.3518, 0, 0], ["F", "4i", 0, 0.1452, 0], ["F", "8n", 0, 0.3977, 0.2012], ["F", "8o", 0.1053, 0, 0.2001]], "relaxed_in": "r²SCAN", "starting_structure": "a calculated one from the Materials Project"}, "values": {"sites": {"Cs1": {"Vzz_1e21_V_per_m2": -3.78, "asymmetry": 0.18, "isotope": "133Cs", "quadrupole_coupling_size_MHz": 0.314, "highest_NQR_line_MHz": 0.067}, "Cs2": {"Vzz_1e21_V_per_m2": -2.98, "asymmetry": 0.84, "isotope": "133Cs", "quadrupole_coupling_size_MHz": 0.247, "highest_NQR_line_MHz": 0.049}, "Rb": {"Vzz_1e21_V_per_m2": 1.12, "asymmetry": 0.58, "Vzz_axis": "along a", "isotope": "87Rb", "quadrupole_coupling_size_MHz": 3.61, "highest_NQR_line_MHz": 1.9}, "Si1": {"Vzz_1e21_V_per_m2": -0.33, "asymmetry": 0.21}, "Si2": {"Vzz_1e21_V_per_m2": -0.33, "asymmetry": 0.84}, "F1": {"Vzz_1e21_V_per_m2": 1.19, "asymmetry": 0.67}, "F2": {"Vzz_1e21_V_per_m2": 10.9, "asymmetry": 0.04}, "F3": {"Vzz_1e21_V_per_m2": 11.2, "asymmetry": 0.0}, "F4": {"Vzz_1e21_V_per_m2": 11.3, "asymmetry": 0.04}, "F5": {"Vzz_1e21_V_per_m2": 11.7, "asymmetry": 0.06}}}, "ground_state": {"method": "r²SCAN", "program": "dft", "energy_above_hull_meV_per_atom": 5, "magnetic_order": "none"}, "notes_on_the_results": {"notes": ["Where the asymmetry is near 1, Vzz's sign and axis say little."]}, "run_times": {"this_property": ["r²SCAN single point with electric field gradients (22 atoms, 96 k-points): 11 s on 4 vCPUs (AMD EPYC)."]}}